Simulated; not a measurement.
{"title": "A matched pair for the selective deposition of Mo: MoOF₄, with BuSH as the inhibitor, on W(110) and on Si₃N₄", "precursor": "MoOF₄ [tetrafluorooxomolybdenum]", "inhibitor": "BuSH [butanethiol]", "co-reactant": "H₂ [hydrogen]", "series": ["Selective deposition: each precursor, after BuSH [butanethiol], on two surfaces. The first is bare W(110), and the second is amorphous Si₃N₄ with 4.3 NH₂ and 4.3 NH per nm²", "Selective deposition: MoOF₄ [tetrafluorooxomolybdenum], after each inhibitor, on two surfaces. The first is bare W(110), and the second is amorphous Si₃N₄ with 4.3 NH₂ and 4.3 NH per nm²"], "method": "Plane-wave PAW DFT, on periodic slabs. Learned potentials quenched any glass and proposed the poses and paths, and r²SCAN+rVV10 refined the lowest, so it gives the structures, bond lengths and charges. The other functionals' energies are single points on those structures, with hybrids only where the slab has a gap. A lower pose or path may exist, and only a few sorts of first reaction were searched. On a layer those were up to three sorts at what is left of the surface, and one attack on the inhibitor.", "known_errors": "Such calculations failed our test of whether they predict a measured selectivity. A kinetic rule, which we fixed beforehand, turned their energies into a call of growth on one surface, on the other, or with no selectivity. It was right for 22 of 50 published cases (44%), where always saying “no selectivity” is right for 25. Of the 25 selective cases it got 6 and had 3 backwards, and it called 9 of the other 25 selective. Where all the functionals agreed it was right for 19 of 38. On 24 further cases it got 11, as does that same guess. This tests the slabs, the energies and that rule together, and says nothing of any one energy's accuracy. The simpler comparisons of rates that are given here weren't tested themselves, and neither they nor the methods' agreement should be read as a forecast of whether or where a film grows. Each surface is one small, ideal patch, which is taken to stay as it is. A rate is that of the most reactive site that was found, however scarce, so a face with few such sites can seem as reactive as one with many. Steps, grain boundaries, dirt, later reactions, the precursor's decomposition in the gas and the growth of nuclei are left out, so a ratio of first steps' rates isn't a film's selectivity. This method's transition states missed our check against measurements: r²SCAN+rVV10 put 18 of 19, mostly of small molecules on silicon and metals, lower against the gas than experiments do, and was off by 0.38 eV on average (76% of their mean size, or 3.7 decades in a rate at 250 °C), and rev-vdW-DF2 by 0.30 eV (59%). A second check judged r²SCAN+rVV10's mean errors by pass marks that we fixed beforehand. Its measurements are mostly of small molecules, and its desorptions mostly of weakly bound ones, near 200 K. The 55 free-energy barriers to desorption from metals were 22% off, mostly too high, which passes, but is no better than guessing one value for all (rev-vdW-DF2 was 30% off, mostly too low, and misses). Without Au and Ag r²SCAN+rVV10's error is 32%, which would miss. The 31 on bare oxides and graphite were 18% off, which passes (rev-vdW-DF2 was 29% off, and misses). The 20 prefactors of desorption were 1.5 decades off, mostly too high, which only just passes, but is no better than guessing one value for all. The 16 free-energy barriers to a first reaction on metals were 26% off, mostly too low, which misses (rev-vdW-DF2 was 26% off, mostly too low, and misses). The 14 free-energy barriers to a layer's decomposition on metals were 51% off, mostly too high, which misses, and is no better than guessing one value for all (rev-vdW-DF2 was 50% off, and misses). The worst was four times too high, in a perfect layer that left its fragments no free site, and 3 more layers gave no value. The 10 chances that a precursor reacts at a collision were 4.2 decades off, too high in 8, which misses, and is no better than guessing one value for all (rev-vdW-DF2 was 4.0 decades off, too high in 8, and misses). About half of those references are our estimates from the dose that saturates a face, whereas the calculation is for its best site. The 12 chances that H₂ or CH₄ reacts at a collision with a metal were 1.6 decades off, too high in 12, which passes (rev-vdW-DF2 was 1.0 decades off, too high in 10, and passes). The 43 full layers' densities were 27% off, which misses. On metals the outcome was right for 42 of 43 molecules that react on heating, and 18 of 27 that leave whole, which misses. Another 5 of its slowest cases hadn't ended. No rate was checked for a precursor of Mo, Ru or Hf, on a native oxide, or for any precursor on a layer. The Si₃N₄ slab isn't in its lowest form. The values here count from the slab as it was prepared, unless they say otherwise.", "definitions": "Energies are electronic ones, in eV, with no zero-point term. A binding energy, a top and a reaction energy count from the surface and the molecule apart, and are negative where they lie lower. A reaction's top is its highest saddle, or what stands in for one, and its products may lie higher still. Its barrier is that top above the whole molecule's bound state, as it's given. No barrier was searched between that state and the gas or a path's start, so the desorption barrier is taken as the binding's size. A reaction's values are those of the site where its path was followed, and its product may lie lower at another. A table of the fastest reaction's rates takes each method's own fastest at each temperature. But on a layer each reaction's way in from the gas was followed too, and gives the top where it's the harder step. A layer's loss counts from the intact layer, with any co-reactant apart. It's that of one of the better-held molecules, so a weaker one may go sooner, and the last ones later. A method that has no value for it is given r²SCAN+rVV10's in the fates. Those and the uptakes are a freshly dosed layer's, before any co-reactant. A star marks what is bound to the surface, and ·H a molecule or ligand that has taken up a hydrogen.", "rates": {"about": "Rates are by transition-state theory, from each named method's energies on r²SCAN+rVV10's structures, with a value for each temperature. The spread is the range of the methods' logarithms. rev-vdW-DF2 and optB88-vdW are close kin, so their agreement shows little. Gases are ideal, with their translation, rigid rotation, symmetry number and spin. Calculated vibrations are r²SCAN+rVV10's harmonic ones, of the whole molecule and of the surface's light atoms that it engages. A small imaginary one counts as real, and any under 50 cm⁻¹ is raised to that. Vibrations from the clean face are r²SCAN+rVV10's harmonic ones for the same sort of state without the inhibitor, so they leave out any entropy that crowding takes. Estimated vibrations come from a rule of ours, which turns a gas's rigid motions into soft vibrations and is fitted to calculated ones, so their prefactors are only typical ones. On 919 calculated states, most of them outside that fit, it misses the free energy's thermal part by 12% on average (about 13-fold in a rate at 280 °C), and by far more with bulky ligands, so it's shifted to match a like calculated state where there is one. Every site is taken to cover 0.2 nm², to match the calculated one, to ignore its neighbours and to trap each molecule that strikes it while it's empty. Desorption follows from that by detailed balance. “At once” marks a constant over kT/h, about 10¹³ s⁻¹, where this theory fails and no spread is given. A reaction's rate is how fast an unreacted site is converted for good, if that were its only reaction. A product can fall back until its by-product leaves, or until a further step uses it up, which is assumed to take a second. Only the time that a site spends unreacted is counted, unless a reaction's note says otherwise, so a rate can exceed that step's. A reaction with no barrier, whose product lies below the bound molecule, is taken straight from the gas, with no wait as that molecule, so its rate is an upper limit. A layer's group that leaves as a molecule counts as lost only once it's in the gas. An H atom that splits off an arriving molecule on a metal is assumed not to return. The rate includes the wait for a molecule, so it can't exceed the collisions, and methods that all reach that limit may still differ on the barrier. Tunnelling, other conformers and a weakly bound molecule's free gliding are left out, so the spread isn't the whole error. These are single steps on an ideal face, and not rates of growth.", "celsius": [250, 400, 550], "pressures_Pa": {"precursor": 10, "inhibitor": 100, "co-reactant": 100}}, "surfaces": {"W(110)": {"is": "bare W(110)", "work_function_eV": {"r²SCAN+rVV10": 4.99}}, "Si₃N₄": {"is": "amorphous Si₃N₄ with 4.3 NH₂ and 4.3 NH per nm²", "note": "This is one patch of 1.2 nm² of one glass, whose sites differ from each other and from other patches'. Its top has tetrahedra that share an edge, which may be unusually reactive.", "slab's_band_edges_from_the_vacuum_eV": {"r²SCAN+rVV10": {"highest_filled": -4.53, "lowest_empty": -0.76}, "HSE06-D3(BJ)": {"highest_filled": -5.15, "lowest_empty": -0.75}}}}, "precursor_on_the_clean_surfaces": {"W(110)": {"cell": "1.13 nm², 64 atoms before the gas, 3×3 k-points and 570 eV", "doubts": ["Some of these results are doubtful; see the notes after them."], "whole_molecule": {"held_by": "4 bonds between its Mo and the face's W, 3 bonds between its F and the face's W and 1 bond between its O and the face's W", "shortest_distances_Å": {"its Mo to the face's W": 2.69, "its F to the face's W": 2.0, "its O to the face's W": 2.01}, "its_most_stretched_bond": "Mo–F, by 22%", "bader_charge_of_the_bound_molecule_e": -1.71, "binding_energy_eV": {"r²SCAN+rVV10": -4.13, "rev-vdW-DF2": -3.56, "optB88-vdW": -3.6, "spread": "0.57 eV (14%)"}, "vibrations": "calculated", "desorption": {"log10_prefactor_per_second_at_400_C": 17.4, "log10_rate_constant_per_second": {"r²SCAN+rVV10": [-21.2, -12.6, -7.1], "rev-vdW-DF2": [-15.8, -8.3, -3.7], "optB88-vdW": [-16.2, -8.7, -3.9], "spread": [5.4, 4.3, 3.4]}}}, "fastest_reaction_by_r²SCAN+rVV10_at_400_C": {"equation": "MoOF₄ → MoF₄* + O*", "doubts": ["Some of these results are doubtful; see the notes after them."], "sort": "scission of its Mo–O bond", "lengths_at_its_top_Å": {"Mo–O, parting": 2.35}, "bader_charge_of_the_gas's_atoms_at_its_end_e": -2.38, "reaction_energy_eV": {"r²SCAN+rVV10": -5.11, "rev-vdW-DF2": -4.41, "optB88-vdW": -4.43, "spread": "0.70 eV (14%)"}, "vibrations": "calculated", "notes_on_the_results": {"doubts": ["One of its bonds parts where no saddle was located, so its saddle is that of another stage."]}}, "other_reactions": [{"equation": "MoOF₄ → MoOF₃* + F*", "doubts": ["Some of these results are doubtful; see the notes after them."], "r²SCAN+rVV10": {"reaction_energy_eV": -4.86}, "notes_on_the_results": {"doubts": ["Another proposed path, which might be lower, came to nothing in DFT.", "A path with a saddle 0.25 eV lower was passed over, for its poorer product or its other stages."]}}], "notes_on_the_results": {"doubts": ["The bound molecule has a bond far longer than in the gas (Mo–F, by 22%), so it's only loosely called whole.", "One of its paths starts from a minimum at about -4.4 eV in r²SCAN+rVV10, which lies below the bound molecule but wasn't counted as whole. A molecule that settles there is held more firmly, and may face higher barriers, than is given."]}}, "Si₃N₄": {"cell": "1.16 nm², 105 atoms before the gas, 1×1 k-points and 570 eV", "doubts": ["Some of these results are doubtful; see the notes after them."], "whole_molecule": {"held_by": "1 bond between its Mo and the face's N and 1 hydrogen bond between its F and the face's H", "shortest_distances_Å": {"its Mo to the face's N": 2.41, "its F to the face's H": 2.14}, "bader_charge_of_the_bound_molecule_e": -0.18, "binding_energy_eV": {"r²SCAN+rVV10": -1.54, "rev-vdW-DF2": -1.34, "optB88-vdW": -1.53, "HSE06-D3(BJ)": -1.61, "spread": "0.27 eV (18%)"}, "vibrations": "calculated", "desorption": {"log10_prefactor_per_second_at_400_C": 16.9, "log10_rate_constant_per_second": {"r²SCAN+rVV10": [3.4, 6.4, 8.3], "rev-vdW-DF2": [5.3, 7.9, 9.5], "optB88-vdW": [3.5, 6.5, 8.4], "HSE06-D3(BJ)": [2.7, 5.9, 7.9], "spread": [2.6, 2.0, 1.6]}}}, "fastest_reaction_by_r²SCAN+rVV10_at_400_C": {"equation": "N–H* + MoOF₄ → N–MoOF₃* + HF", "sort": "exchange of its F with the face's N–H", "lengths_at_its_top_Å": {"N–H, parting": 4.7, "Mo–F, parting": 4.32, "Mo–N, forming": 1.88}, "reaction_energy_with_the_by_product_in_the_gas_eV": {"r²SCAN+rVV10": -0.35, "rev-vdW-DF2": -0.32, "optB88-vdW": -0.43, "HSE06-D3(BJ)": -0.65, "spread": "0.33 eV (94%)"}, "the_same_with_the_product_settled_to_a_lower_form_which_the_rates_do_not_use_eV": {"r²SCAN+rVV10": -0.56, "rev-vdW-DF2": -0.5, "optB88-vdW": -0.59, "HSE06-D3(BJ)": -0.81, "spread": "0.31 eV (55%)"}, "desorption_barrier_of_the_by_product_eV": {"r²SCAN+rVV10": 0.57, "rev-vdW-DF2": 0.54, "optB88-vdW": 0.57, "HSE06-D3(BJ)": 0.54, "spread": "0.03 eV (5%)"}, "vibrations": "calculated and estimated", "log10_prefactor_per_second_at_400_C": 14.2}, "other_reactions": [{"equation": "MoOF₄ → MoOF₃* + F*, opening one of the face's Si–N bonds", "r²SCAN+rVV10": {"reaction_energy_eV": -1.67}, "notes_on_the_results": {"doubts": ["At 400 °C its product mostly falls back."]}}, {"equation": "MoOF₄ → MoOF₃* + F*", "r²SCAN+rVV10": {"reaction_energy_eV": -2.1}, "notes_on_the_results": {"doubts": ["Bonds other than its own changed too, and the energies include that."]}}, {"equation": "N–H* + MoOF₄ → N–MoF₄(OH)*", "doubts": ["Some of these results are doubtful; see the notes after them."], "r²SCAN+rVV10": {"reaction_energy_eV": -0.33}, "notes_on_the_results": {"doubts": ["At 400 °C its product mostly falls back.", "Its saddle is very loose, or another motion's."]}}], "notes_on_the_results": {"doubts": ["In r²SCAN+rVV10 the bound molecule closes the slab's gap, so part of an electron has probably moved between them, and the binding may depend more than usual on the cell and the functional."]}}}, "inhibitor_on_the_clean_surfaces": {"W(110)": {"cell": "1.13 nm², 64 atoms before the gas, 3×3 k-points and 510 eV", "whole_molecule": {"held_by": "2 bonds between its S and the face's W", "shortest_distances_Å": {"its S to the face's W": 2.42}, "bader_charge_of_the_bound_molecule_e": -0.22, "binding_energy_eV": {"r²SCAN+rVV10": -2.16, "rev-vdW-DF2": -1.87, "optB88-vdW": -1.83, "spread": "0.33 eV (15%)"}, "vibrations": "calculated", "desorption": {"log10_prefactor_per_second_at_400_C": 18.0, "log10_rate_constant_per_second": {"r²SCAN+rVV10": [-1.8, 2.7, 5.5], "rev-vdW-DF2": [1.1, 4.9, 7.3], "optB88-vdW": [1.5, 5.2, 7.5], "spread": [3.3, 2.5, 2.0]}}}, "fastest_reaction_by_r²SCAN+rVV10_at_400_C": {"equation": "BuSH → SBu* + H*, by S–H scission", "doubts": ["Some of these results are doubtful; see the notes after them."], "sort": "scission of its S–H bond", "bader_charge_of_the_gas's_atoms_at_its_end_e": -1.09, "vibrations": "calculated", "notes_on_the_results": {"doubts": ["No barrier was found on the path to its product, so its rate is an upper limit."]}}, "other_reactions": [{"equation": "BuSH → C₄H₉* + S* + H*, in which further bonds part too", "doubts": ["Some of these results are doubtful; see the notes after them."], "notes_on_the_results": {"doubts": ["Bonds other than its own changed too, and the energies include that.", "A path with a saddle 0.62 eV lower was passed over, for its poorer product or its other stages.", "Its reaction energy is that of a lower form of the product, to which no way was calculated."]}}]}, "Si₃N₄": {"cell": "1.16 nm², 105 atoms before the gas, 1×1 k-points and 510 eV", "whole_molecule": {"held_by": "1 hydrogen bond between its H and the face's N and 1 hydrogen bond between its S and the face's H", "shortest_distances_Å": {"its H to the face's N": 2.03, "its S to the face's H": 2.5}, "bader_charge_of_the_bound_molecule_e": -0.04, "binding_energy_eV": {"r²SCAN+rVV10": -0.77, "rev-vdW-DF2": -0.71, "optB88-vdW": -0.87, "HSE06-D3(BJ)": -0.88, "ωB97M-V": -0.77, "spread": "0.17 eV (22%)"}, "vibrations": "calculated", "desorption": {"log10_prefactor_per_second_at_400_C": 17.1, "log10_rate_constant_per_second": {"r²SCAN+rVV10": [10.9, 12.3, 13.2], "rev-vdW-DF2": [11.5, 12.8, "at once"], "optB88-vdW": [9.9, 11.6, 12.6], "HSE06-D3(BJ)": [9.8, 11.5, 12.5], "ωB97M-V": [10.9, 12.3, 13.2], "spread": [1.7, 1.3, null]}}}, "fastest_reaction_by_r²SCAN+rVV10_at_400_C": {"equation": "NH₂* + BuSH → SBu* + NH₃", "sort": "condensation of its S–H with the face's N–H group", "lengths_at_its_top_Å": {"S–H, parting": 2.42, "H–N, forming": 1.02, "Si–S, forming": 2.84}, "reaction_energy_with_the_by_product_in_the_gas_eV": {"r²SCAN+rVV10": -0.19, "rev-vdW-DF2": -0.22, "optB88-vdW": -0.29, "HSE06-D3(BJ)": -0.34, "ωB97M-V": -0.2, "spread": "0.15 eV (79%)"}, "the_same_with_the_product_settled_to_a_lower_form_which_the_rates_do_not_use_eV": {"r²SCAN+rVV10": -0.32, "rev-vdW-DF2": -0.33, "optB88-vdW": -0.42, "HSE06-D3(BJ)": -0.46, "ωB97M-V": -0.36, "spread": "0.14 eV (44%)"}, "desorption_barrier_of_the_by_product_eV": {"r²SCAN+rVV10": 0.54, "rev-vdW-DF2": 0.51, "optB88-vdW": 0.57, "HSE06-D3(BJ)": 0.56, "ωB97M-V": 0.55, "spread": "0.06 eV (11%)"}, "vibrations": "calculated", "log10_prefactor_per_second_at_400_C": 11.5}, "other_reactions": [{"equation": "BuSH → SBu* + H*, by S–H scission, opening one of the face's Si–N bonds", "notes_on_the_results": {"doubts": ["At 400 °C its product mostly falls back."]}}]}}, "inhibitor_layers": {"W(110)": {"form": "a layer of C₄H₉S from BuSH, held by S–W bonds (BuSH → C₄H₉S* + ½ H₂)", "molecules_in_the_cell": 9, "molecules_per_nm2": 6.1, "height_Å": 8.1, "bonds_to_the_face": {"S–W": {"for_each_molecule": 2.9, "mean_Å": 2.48}}, "share_of_the_face_hidden_from_above": 0.99, "widest_opening_from_above_Å": 0.4, "widest_opening_with_one_missing_Å": 3.0, "energy_of_adding_the_first_eV": {"r²SCAN+rVV10": -2.84, "rev-vdW-DF2": -2.58, "optB88-vdW": -2.56, "spread": "0.28 eV (10%)"}, "loss_by_heat": {"equation": "C₄H₉S* → C₄H₉* + S*", "doubts": ["Some of these results are doubtful; see the notes after them."], "vibrations": "calculated and estimated", "notes_on_the_results": {"doubts": ["By r²SCAN+rVV10 at 400 °C its product mostly falls back, so its rate of crossing is an upper limit on its decomposing by this path.", "In C₄H₉S* → C₄H₉* + S* nothing was followed to the gas. Its products were reached by no joined path, and may still lie far above their lowest places. So the molecule may decompose nearly as fast as it crosses that top.", "Its reaction energy is that of a lower form of the product, to which no way was calculated.", "The layer is crowded, in that its weakest molecule gains 0.6 eV less than a lone one in r²SCAN+rVV10. Any one molecule's loss can relieve that, so a fast loss may only thin the layer."]}}, "loss_by_H₂": {"equation": "C₄H₉S* + H₂ → BuSH + H*", "doubts": ["Some of these results are doubtful; see the notes after them."], "note": "In r²SCAN+rVV10 its top is crossed far faster than this, and the rate is set by the escape of what leaves.", "reaction_energy_with_the_by_product_in_the_gas_eV": {"rev-vdW-DF2": 2.11, "optB88-vdW": 2.34}, "vibrations": "calculated", "notes_on_the_results": {"doubts": ["Another proposed path, which might be lower, came to nothing in DFT.", "A stretch of its way has no located saddle, and a higher one may lie there.", "This is of H₂'s binding. No bound state of the whole molecule was found.", "The layer is crowded, in that its weakest molecule gains 0.6 eV less than a lone one in r²SCAN+rVV10. Any one molecule's loss can relieve that, so a fast loss may only thin the layer."]}}}, "Si₃N₄": {"height_Å": 4.0, "bonds_to_the_face": {"S–Si": {"for_each_molecule": 1.0, "mean_Å": 2.16}}, "share_of_the_face_hidden_from_above": 0.75, "widest_opening_with_one_missing_Å": 5.9, "face's_protons_left_in_the_cell": {"N–H": 9}, "energy_of_adding_the_first_eV": {"r²SCAN+rVV10": -0.42, "rev-vdW-DF2": -0.42, "optB88-vdW": -0.54, "HSE06-D3(BJ)": -0.61, "ωB97M-V": -0.45, "spread": "0.19 eV (45%)"}, "notes_on_the_results": {"doubts": ["By r²SCAN+rVV10 this form wouldn't be taken up in 100 s at 100 Pa and then stay for a second, between 100 and 300 °C, so the layer may not form."]}}}, "precursor_on_a_full_layer": {"W(110)": {"note": "These take the layer as given, though r²SCAN+rVV10 doesn't show it to stay at 250 or 400 or 550 °C.", "cell": "1.48 nm², with 210 atoms in the slab and its layer, 2×2 k-points and a cutoff of 570 eV", "doubts": ["Some of these results are doubtful; see the notes after them."], "whole_molecule": {"held_by": "the charge that it has traded with the surface, with no bond or hydrogen bond, going by distances", "shortest_distances_Å": {"its Mo to an inhibitor's H": 2.79}, "height_of_its_Mo_above_the_undisturbed_layer's_highest_heavy_atom_Å": 2.6, "bader_charge_of_the_bound_molecule_e": -0.61, "binding_energy_eV": {"r²SCAN+rVV10": -1.28, "rev-vdW-DF2": -1.05, "optB88-vdW": -1.22, "spread": "0.23 eV (18%)"}, "vibrations": "estimated", "desorption": {"log10_prefactor_per_second_at_400_C": 15.9, "log10_rate_constant_per_second": {"r²SCAN+rVV10": [5.0, 7.4, 9.0], "rev-vdW-DF2": [7.1, 9.1, 10.3], "optB88-vdW": [5.5, 7.8, 9.3], "spread": [2.1, 1.7, 1.3]}}}, "notes_on_the_results": {"doubts": ["The bound precursor is partly or wholly an ion, with no bond to the face or the layer. Such ions repel, so this binding holds only for about one to a cell, and doesn't show that they would fill the sites. No hybrid checked that transfer of charge, which semilocal functionals tend to overstate."]}}, "Si₃N₄": "It wasn't calculated, since this layer isn't shown to stay at any of these temperatures, by any of the methods."}, "precursor_on_a_layer_with_one_molecule_missing": {"W(110)": {"note": "These take the layer as given, though r²SCAN+rVV10 doesn't show it to stay at 250 or 400 or 550 °C.", "cell": "1.48 nm², with 196 atoms in the slab and its layer, 2×2 k-points and a cutoff of 570 eV", "doubts": ["Some of these results are doubtful; see the notes after them."], "not_searched": ["No further reaction was searched, since in the learned potential the precursor reacts freely with the face itself."], "whole_molecule": {"held_by": "the charge that it has traded with the surface, with no bond or hydrogen bond, going by distances", "shortest_distances_Å": {"its Mo to an inhibitor's H": 3.01}, "height_of_its_Mo_above_the_undisturbed_layer's_highest_heavy_atom_Å": 0.6, "bader_charge_of_the_bound_molecule_e": -0.81, "binding_energy_eV": {"r²SCAN+rVV10": -1.77, "rev-vdW-DF2": -1.41, "optB88-vdW": -1.67, "spread": "0.36 eV (20%)"}, "vibrations": "estimated", "desorption": {"log10_prefactor_per_second_at_400_C": 15.9, "log10_rate_constant_per_second": {"r²SCAN+rVV10": [0.2, 3.7, 5.9], "rev-vdW-DF2": [3.7, 6.4, 8.1], "optB88-vdW": [1.2, 4.5, 6.6], "spread": [3.5, 2.7, 2.2]}}}, "notes_on_the_results": {"doubts": ["The whole precursor binds more strongly once it has entered between the inhibitors, which is listed as a reaction.", "The bound precursor is partly or wholly an ion, with no bond to the face or the layer. Such ions repel, so this binding holds only for about one to a cell, and doesn't show that they would fill the sites. No hybrid checked that transfer of charge, which semilocal functionals tend to overstate.", "The search met a form of the layer that lies 0.20 eV below the one that it was given, and its energies count from that."]}}, "Si₃N₄": "It wasn't calculated, since this layer isn't shown to stay at any of these temperatures, by any of the methods."}, "comparison": {"about": "These are calculated steps on ideal slabs, and no forecast of whether or where a film grows, even where the methods agree. A rule that we built on such steps called 22 of 50 published cases of selective deposition rightly (44%), where always saying “no selectivity” gets 25. What follows comes from the same states as the rates above. The precursor's uptake is how often an empty site gains it for at least a second. Where the bound molecule stays that long, every collision is assumed to count, less any that a calculated saddle before that state turns back. Otherwise it's the collisions times the chance of its likeliest reaction that leaves its central atom there. It has a range where a product can fall back or carry that atom off, or where the whole molecule, if it ignored its neighbours, would fill most sites but leaves within a second, as the further step that uses that state up takes a second or no time. Where r²SCAN+rVV10 has a by-product leave within that second, its calculated exit is the further step, and gives no range. By our own criterion the inhibitor stays where a lone molecule takes the layer's form within 100 s at 100 Pa, and then can't return to the gas within a second. A form that loses an H to a metal, or an acidic one to a bare metallic nitride's N or a metal's adsorbed O (whose hop to the metal is assumed), stays instead unless it's over 0.2 eV uphill in free energy, with that H adsorbed or gone as H₂ at 0.1 Pa, and always where we lack the H's energy. The layer is then taken to be complete, unless heat removes one of its molecules, or takes one over the top of a scission on a metal (other than a β hydrogen's), within a second, which may only thin it, and the precursor then has no rate. Nor has it where a form that wouldn't last crosses such a top, or loses one of two fragments other than H, sooner than it returns to the gas. Otherwise, where no form stays the surface is taken to be clean, though a few molecules may still break there, and where only another form does, whose layer wasn't calculated, the precursor has no rate. A layer is full by our own cut-off on what a further molecule gains, and a missing molecule's site is as it was before the inhibitor came. Further bonds, cross-links and reactions of a molecule's leftover ligands are left out, and only a few sorts of loss were searched. A form that has given off a by-product is assumed not to return, though on a hydroxylated oxide it might, by taking a neighbouring OH's proton.", "the_inhibitor's_fate": {"W(110)": {"r²SCAN+rVV10": ["thins or decomposes", "thins or decomposes", "thins or decomposes"], "rev-vdW-DF2": ["thins or decomposes", "thins or decomposes", "thins or decomposes"], "optB88-vdW": ["thins or decomposes", "thins or decomposes", "thins or decomposes"]}, "Si₃N₄": {"r²SCAN+rVV10": ["reacts too slowly to stay", "reacts too slowly to stay", "reacts too slowly to stay"], "rev-vdW-DF2": ["reacts too slowly to stay", "reacts too slowly to stay", "reacts too slowly to stay"], "optB88-vdW": ["reacts too slowly to stay", "reacts too slowly to stay", "reacts too slowly to stay"], "HSE06-D3(BJ)": ["reacts too slowly to stay", "reacts too slowly to stay", "reacts too slowly to stay"], "ωB97M-V": ["reacts too slowly to stay", "reacts too slowly to stay", "reacts too slowly to stay"]}}, "log10_of_the_precursor's_uptake_on_W(110)_over_that_on_Si₃N₄": {"without the inhibitor": {"r²SCAN+rVV10": [0.0, 0.0, 0.1], "rev-vdW-DF2": [0.0, 0.1, 0.2], "optB88-vdW": [0.0, 0.0, 0.0], "spread": [0.0, 0.1, 0.2]}}, "at_400_C": {"without the inhibitor": "By r²SCAN+rVV10, on W(110) the precursor binds by 4.1 eV and stays, and is assumed to be taken up at every collision, which is an upper limit, as any barrier on its way in is left out. On W(110) its bound state already has a bond far longer than in the gas, and so is partly reacted. On Si₃N₄ the precursor is taken up by reacting (N–H* + MoOF₄ → N–MoOF₃* + HF), at about 10^4 s⁻¹. Its calculated uptake is within tenfold on the two by all 3 methods. It's over 1 s⁻¹ on both by all 3 methods."}}, "run_times": {"about": "Measured hours of all the calculations that this pair draws on, most of which other records share. A card is a GPU.", "programs": ["dft", "dft", "PET-MAD-S 1.6.0", "dft-python", "simple-dftd3 1.7"], "r²SCAN+rVV10": {"core_hours": 1832.94}, "rev-vdW-DF2": {"core_hours": 277.29}, "optB88-vdW": {"core_hours": 248.44}, "HSE06-D3(BJ)": {"core_hours": 7.18, "card_hours": 0.12}, "ωB97M-V": {"core_hours": 0.56, "card_hours": 0.13}, "searches, and other runs": {"core_hours": 714.15, "card_hours": 0.3}}}